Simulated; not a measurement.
{"material": "amorphous Zr₈₀Hf₂₀ oxide", "nominal_atomic_percent": {"Hf": 6.67, "O": 66.67, "Zr": 26.67}, "how_its_cells_were_made": "The learned potential PET-MAD-S 1.6 cooled 6 melts of about 102 atoms (starting temperature 3300 to 4200 K) at 74 to 93 K/ps, with its pressure corrected to DFT's, to 45% of their starting temperature, and then to 300 K in a few ps. VASP, in r²SCAN+rVV10 without spin, then relaxed each glass's atoms and volume at 0 K. Springs kept the hot anions from pairing. So fast a quench leaves more disorder than a real glass has, and the composition may really crystallise or unmix.", "cell": "Number 5 of 6. One cell's values scatter about the glass's.", "atoms_in_the_cell": {"Hf": 7, "O": 68, "Zr": 27}, "structure": {"method": "A learned potential's quench, last relaxed in r²SCAN+rVV10 by our DFT code.", "cubic_cell_side_angstrom": 10.892, "positions_angstrom": {"Hf": [[0.11, 6.55, 6.38], [6.88, 2.95, 4.04], [8.7, 6.56, 3.74], [5.91, 10.77, 3.57], [4.19, 2.54, 1.38], [8.11, 1.23, 1.06], [10.04, 1.46, 4.18]], "O": [[5.27, 7.11, 1.25], [0.37, 9.41, 0.8], [7.41, 1.11, 3.01], [9.98, 1.18, 10.75], [2.27, 9.43, 3.33], [10.27, 5.92, 2.6], [5.92, 10.83, 7.66], [6.65, 5.05, 0.91], [7.71, 2.62, 7.28], [6.66, 6.77, 4.12], [1.01, 2.15, 3.93], [7.79, 4.69, 3.08], [9.82, 1.93, 2.24], [6.89, 8.14, 7.43], [9.36, 8.48, 3.72], [6.45, 9.6, 5.03], [9.53, 10.85, 8.11], [3.65, 5.75, 2.61], [6.08, 4.05, 5.37], [1.93, 7.25, 6.82], [8.38, 3.18, 0.53], [9.95, 3.31, 8.51], [6.01, 1.55, 0.67], [2.08, 5.21, 9.12], [4.22, 0.84, 2.77], [1.66, 7.23, 2.07], [5.22, 6.1, 6.7], [6.19, 9.8, 10.21], [0.91, 10.18, 6.38], [4.1, 4.02, 0.04], [5.96, 1.39, 5.2], [5.38, 3.49, 2.72], [8.77, 2.94, 4.77], [8.46, 10.15, 0.88], [8.14, 7.03, 1.68], [7.53, 1.24, 9.48], [4.16, 8.43, 6.93], [3.35, 9.12, 0.76], [4.52, 4.82, 8.68], [2.27, 3.34, 1.87], [0.98, 10.52, 9.34], [0.04, 10.55, 3.78], [3.91, 10.29, 9.17], [6.68, 7.2, 9.82], [8.87, 0.22, 5.52], [0.09, 4.41, 0.7], [8.9, 8.44, 9.86], [6.61, 4.29, 9.38], [1.25, 2.8, 9.87], [7.97, 5.19, 7.43], [1.45, 4.94, 4.43], [9.52, 5.6, 5.29], [10.5, 6.48, 8.36], [6.04, 9.39, 2.2], [2.37, 1.75, 7.5], [0.4, 4.58, 6.88], [3.47, 10.6, 5.31], [3.61, 1.51, 10.49], [4.12, 7.22, 9.38], [10.8, 2.14, 6.19], [3.09, 4.22, 6.9], [9.03, 5.39, 10.05], [0.66, 7.99, 4.84], [4.06, 7.9, 4.36], [4.92, 2.34, 8.12], [9.45, 7.96, 6.67], [1.82, 0.8, 1.47], [3.29, 2.19, 4.96]], "Zr": [[5.33, 8.72, 8.72], [5.34, 5.66, 10.38], [0.18, 4.77, 9.43], [5.78, 7.85, 5.64], [4.3, 1.22, 6.41], [9.98, 10.08, 10.25], [1.73, 3.38, 5.68], [6.01, 4.32, 7.32], [2.56, 8.77, 5.49], [3.43, 6.26, 7.71], [5.45, 0.79, 9.69], [9.34, 3.88, 6.49], [1.56, 5.19, 2.49], [5.78, 5.55, 2.62], [8.18, 3.21, 9.43], [8.86, 5.1, 1.16], [0.53, 2.33, 0.9], [3.12, 3.3, 9.03], [0.58, 0.76, 7.68], [10.01, 9.44, 5.47], [3.61, 7.88, 2.29], [2.39, 0.67, 3.6], [0.35, 8.72, 2.67], [8.43, 7.05, 8.5], [7.76, 0.61, 7.27], [7.11, 8.51, 0.69], [2.5, 10.52, 10.7]]}}, "density": {"method": "The volume that VASP's r²SCAN+rVV10 gave after the learned potential's quench.", "known_error": "It was 4% from the measured density (root mean square) in 45 oxide glasses and dense films.", "g_per_cm3": 6.17}, "thermal_conductivity": {"method": "Calculated by the harmonic theory of Allen and Feldman, in r²SCAN+rVV10 without spin, by our plane-wave PAW DFT code. That relaxed the cell's atoms again at its volume, to 0.003 eV/Å, and found its force constants by perturbation theory, at 500 eV and Γ. They were interpolated to 4×4×4 wavevectors, with the long-ranged forces of the Born charges. A mode's diffusivity sums its couplings to the others by the heat flux, and we gave that sum's delta function a Gaussian's standard deviation of 1.1 meV, which is four spacings of the lower half of the modes. The modes have Bose–Einstein statistics, and the structure is frozen at every temperature. Anharmonicity, the long free paths of sound waves, any electrons' heat and a film's interfaces are left out.", "known_error": "It usually reads low, and it failed its check on films. For about 55 bulk oxide glasses at room temperature, it gave a median 0.8 of the measured value, and 0.65 to 1.1 for eight in ten. About a quarter of those were measured as diffusivities, which we multiplied by our own heat capacities. For 19 oxide and nitride films the median was 0.8 too, but that range was 0.5 to 1.6, and it predicted the changes between one laboratory's films no better than assuming none. In–Zn and In–Ga–Zn oxides read 0.45 to 0.75, and no oxide of Hf or Zr could be checked. Other temperatures are nearly unchecked, and the cold values can be much lower still, as Si₃N₄'s was at 100 K.", "at_300_k_w_per_m_k": 0.959, "along_x_y_and_z_at_300_k_w_per_m_k": [0.965, 0.962, 0.949], "by_temperature_w_per_m_k": {"100 K": 0.462, "150 K": 0.655, "200 K": 0.793, "250 K": 0.891, "300 K": 0.959, "400 K": 1.04, "500 K": 1.09, "600 K": 1.12}}, "dielectric_response": {"method": "Perturbation theory in r²SCAN+rVV10 by our DFT code, on a shifted 2×2×2 mesh, with the ions' part from the harmonic modes at Γ. One soft mode can dominate that part in a cell.", "known_error": "These weren't themselves checked against measurements. In 356 oxide cells both constants were a median 2% above those of a method in VASP, whose static constant erred by about 25% against measured oxides. That one was 1.6 to 1.8 times too high for five of nine films with much La or Zr, and only 0.4 to 0.6 of the four highest measured constants, those of Nb₂O₅, SrTa₂O₆, LaLuO₃ and a bismuth borate.", "electronic_dielectric_constant": 4.6, "static_dielectric_constant": 23.8, "mean_born_charges_e": {"Hf": 5.21, "O": -2.59, "Zr": 5.16}}, "run_times": ["r²SCAN+rVV10 relaxation, perturbation theory with a field and Allen–Feldman sums in our DFT code (102 atoms): 662 s on 16 vCPUs (AMD EPYC)."]}